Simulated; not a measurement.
{"formula": "BaCa3Zn", "space_group": "P2_1/m", "property": "relaxed structure and formation energy", "method": {"name": "r²SCAN", "program": "dft", "known_error": "On alloys and other crystals with few anions or none in our tests, it missed measured formation enthalpies by 0.05 eV per atom and volumes by 1.5% on average. Its competing phases and elements may have used any of our builds. Put on one zero, their energies agreed within 0.13 meV per atom in nine of ten, but about one magnetic run in fifty ended in another state."}, "notes": ["A learned potential took the relaxation's first steps, and DFT finished it. No distortion of lower symmetry was looked for, except any that an order of spins or orbitals brings, so the crystal may be unstable against one.", "The hull is built from a list of measured and predicted phases of these elements, in the same method. Most of those were relaxed by a learned potential and then loosely by DFT, which in a few left the potential's cell as it was.", "The states at the Fermi level are averaged over about 0.1 eV.", "A label such as Ca1 counts that element's sites, in the structure's order.", "The formation energy is relative to bcc Ba, fcc Ca and hcp Zn.", "Our list of phases has no other structure of this formula, so none was compared."], "caution": "Some of these results are doubtful; see the notes after them.", "values": {"formation_energy_eV_per_atom": -0.059, "energy_above_hull_meV_per_atom": 43, "cohesive_energy_eV_per_atom": 2.01, "band_gap_eV": 0.0, "states_at_fermi_level_per_eV_per_atom": 0.92, "unenhanced_sommerfeld_coefficient_mJ_per_K2_per_mol_of_atoms": 2.16, "density_g_per_cm3": 2.53, "volume_Å3_per_atom": 42.4, "magnetic_order": "antiferromagnetic", "kind_of_order_is_decided_in_this_method": true, "net_moment_μB_per_formula_unit": 0.0, "dimensions_of_bonding": 3, "is_polar": false, "nearest_neighbours_Å": {"Zn–Zn": 2.56, "Ca–Zn": 3.17, "Ba–Ca": 4.15}, "neighbours": {"Ba": "8 Ca at 4.15 to 4.44 Å and 4 Ba (2 at 4.22 and 2 at 4.54 Å) [distorted anticuboctahedron]", "Ca1": "3 Zn at 3.18 Å, 8 Ca at 3.83 to 4.41 Å and 3 Ba (1 at 4.21 and 2 at 4.44 Å)", "Ca2": "3 Zn (2 at 3.18 and 1 at 3.26 Å), 6 Ca (2 at 3.79, 2 at 3.87 and 2 at 4.22 Å) and 3 Ba (2 at 4.33 and 1 at 4.40 Å)", "Ca3": "1 Zn at 3.17 Å, 7 Ca (2 at 3.79, 4 at 3.83 and 1 at 4.02 Å) and 2 Ba at 4.15 Å", "Zn": "2 Zn at 2.56 Å (111° apart) and 7 Ca (1 at 3.17, 5 at 3.18 and 1 at 3.26 Å)"}, "lowest_mixture_of_other_formulas": [{"formula": "Ca2Zn", "space_group": "I4/mmm", "share_of_atoms": 0.6, "formation_energy_eV_per_atom": -0.171, "structure_is_by_analogy": true}, {"formula": "Ba", "share_of_atoms": 0.2}, {"formula": "Ca", "share_of_atoms": 0.2}], "energy_above_that_mixture_meV_per_atom": 43}, "structure": {"cell": {"a": 9.857, "b": 4.223, "c": 10.901, "beta": 110.86}, "sites": [["Ba", "2e", 0.1675, 0.25, 0.4357], ["Ca", "2e", 0.219, 0.25, 0.8356], ["Ca", "2e", 0.5001, 0.25, 0.2534], ["Ca", "2e", 0.8386, 0.25, 0.8941], ["Zn", "2e", 0.562, 0.25, 0.9788]], "relaxed_in": "r²SCAN", "before_relaxation": {"source": "a calculated one from the Alexandria database", "space_group": "P2_1/m", "cell": {"a": 9.995, "b": 4.129, "c": 10.511, "beta": 110.61}, "sites": [["Ba", "2e", 0.1545, 0.25, 0.4295], ["Ca", "2e", 0.2209, 0.25, 0.8293], ["Ca", "2e", 0.4993, 0.25, 0.2799], ["Ca", "2e", 0.8401, 0.25, 0.8956], ["Zn", "2e", 0.5642, 0.25, 0.9695]]}}, "notes_on_the_results": {"notes": ["Only some starts reach its moments, and DFT often gives such a metal moments that the real one lacks, so this one's may not be real."]}, "run_times": {"relaxation_and_ground_state": ["The learned potential PET-MAD, first guess at the structure, which DFT may not use (10 atoms): 18 s on 4 vCPUs (Intel Xeon).", "r²SCAN single point, 2 runs (10 atoms): 14 s (84 k-points, light settings) and 70 s (24 k-points, spin-polarised) on 4 vCPUs.", "r²SCAN single point, 10 runs (spin-polarised, light settings): from 14 s (10 atoms, 84 k-points) to 46 s (20 atoms, 48 k-points) on 16 vCPUs, summing to 4.5 min.", "r²SCAN relaxation, 7 runs: from 13 s (10 atoms, 100 k-points, 6 steps) to 2.3 min (20 atoms, 48 k-points, spin-polarised, 6 steps) on 16 vCPUs, summing to 9.9 min.", "r²SCAN single point with band energies (20 atoms, 120 k-points, bands at 108 k-points, spin-polarised): 4.0 min on 16 vCPUs (Intel Xeon).", "Together these used 5.0 vCPU-hours."]}}